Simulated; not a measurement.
{"film": "amorphous In–Ga oxide (In:Ga = 1:1)", "defect": "an oxygen vacancy", "method": "Plane-wave PAW DFT in VASP 6.6.1, with the potentials In_d, Ga_d_GW, Zn, O and H, at 450 eV, in a periodic amorphous cell of about 72 metal atoms, made self-consistent at the one k-point (¼, ¼, ¼). Each run begins with a rough one in PBEsol, which in a charged cell gives a BRMIX warning, as it starts from neutral atoms. Every run is a single point at a structure that r²SCAN relaxed in our DFT code, in a cell that a learned potential had quenched. A defect's structure is a minimum from a search about one site. It needn't be the lowest there, nor its charge the stable one. The cell has one defect for about 100 O, and a uniform background cancels any charge. Its O are matched to the perfect film's by the least movement, which also names any vacant site, and a distance from the defect is from the nearest of that site and its H. r²SCAN and LAK are meta-GGAs, and HSE06 is a screened hybrid. A quadrupole coupling, as NMR sees it, is C_Q = eQV_zz/h, where V_zz is the largest principal value in size of the electric field gradient at the nucleus, with the atoms at rest and no spin. η is that tensor's asymmetry, from 0 to 1, and near 1 the sign of C_Q means little. Q is 2.85783 for ²H, −25.58 for ¹⁷O, 772 for ¹¹⁵In, 107 for ⁷¹Ga and 122 for ⁶⁷Zn, in mb (Pyykkö, Mol. Phys. 116, 1328, 2018), the last good to 8%. The cores are frozen, so their polarisation is left out. The atoms described are any H, any hydroxyl's O, the nearest metal to any H on metal and, where electrons are trapped, the nearby metal or pair of metals whose spheres gain most s electrons in r²SCAN. Beside an H, those must also match the metals that hold the electrons in our DFT code. If that leaves no O or no metal, the most changed one is added, which is that within 4 Å whose 1s level the defect moves most, up or down. In, Ga and Zn count as bonded to O within 2.65, 2.35 and 2.5 Å, and to H within 2.45, 2.2 and 2.25, and H to O within 1.3.", "film's_making": "The film is modelled by 8 cubic, periodic and stoichiometric cells of 180 atoms, with no surface and no hydrogen of their own. A learned potential cooled each from a melt, at 10 K/ps from 1,900 to 700 K, at no pressure. r²SCAN relaxed the cells to zero pressure, though a cube keeps a shear stress of about 1 GPa, and aged them: it put a vacancy (neutral, and +2) or a proton at each O, or a hydride beside each metal atom, relaxed, undid that and relaxed again, and kept any form that was over 0.04 eV lower with no O–O or metal–metal bond. A wider search can still find lower ones. A sputtered or ALD film isn't made so, and its structure may differ.", "known_errors": "Against PySCF's r²SCAN with all electrons in 11 small molecules, the gradients at In, Ga and Zn were on average 10 to 12% too small with the usual potentials, and 2 to 4% with semicore ones, which free the next s and p shells. With either they were about 4% too small at O, and 3% too large at H. In four cells of amorphous InGaZnO₄, semicore potentials raised In's by 10%, Ga's by 9% and Zn's by 4%. No value here is corrected for that. In five defects' cells with the usual potentials, a cutoff of 600 eV or four k-points moved an element's in r²SCAN by under 1% on average. No larger cell was tried, and no second code has repeated a film.", "lab_check": "Against seven measured couplings of Zn, Ga and O in crystalline oxides and hydroxides, r²SCAN's median miss was 20%, which misses our bar of 15%, LAK's 20% and HSE06's 18%. r²SCAN's were 20 to 26% too small at three Ga, 43% at the one Zn, and up to 17% too large at three O. With semicore potentials, which we tried afterwards, its median miss was 18%. We found none at In or H, or in a film.", "series": "Quadrupole couplings: oxygen vacancies in amorphous In–Ga oxide (In:Ga = 1:1)", "cell": {"name": "cell 1, site 140", "atoms_with_no_defect": "In36 Ga36 O108", "side_Å": 13.14, "film's_density_g/cm³": 6.02}, "charge": "0", "metals_about_the_vacant_site_in_the_perfect_film": "InGa2", "atoms_within_4_Å_of_the_defect_or_described_below,_by_their_numbers_in_this_cell,_xyz_in_Å": "the vacant site: 0.00 0.00 0.00; Ga 47: 1.25 -1.00 0.09; In 24: 0.47 1.56 -0.24; O 174: -1.97 0.55 -1.03; O 125: -0.07 -0.48 2.54; Ga 54: -2.32 -1.23 -0.71; O 91: 0.48 -2.61 0.70; O 119: 1.49 -1.55 -1.83; O 176: 0.65 1.35 -2.42; O 133: -0.11 2.49 1.68; O 113: -2.23 -1.83 0.97; Ga 52: -0.90 1.14 2.68; O 158: 2.81 1.10 -0.50; O 123: -1.47 -1.71 -2.26; In 22: -1.00 0.25 -3.06; Ga 44: -0.73 -2.28 2.25; O 150: 2.90 -1.37 0.86; O 118: -1.06 3.08 -0.83; In 20: 2.54 0.35 -2.54; O 168: -2.71 1.03 2.24; Ga 65: -2.99 2.08 -1.05", "about_this_form": ["In r²SCAN this form's highest filled level lies 0.3 to 0.7 eV under the conduction edge. "], "nuclei": [{"nucleus": "¹⁷O of atom 150", "is": "the most changed O within 4 Å", "neighbours_(and_how_many_O_each_metal_has)": "Ga at 1.86 Å (3 O), Ga at 1.94 Å (5 O), In at 2.07 Å (7 O)", "from_the_defect_Å": 3.32, "in_the_perfect_film": "Ga at 1.80 Å (4 O), Ga at 1.96 Å (5 O), In at 2.05 Å (7 O)", "moved_from_there_Å": 0.08, "in_the_perfect_film_in_r²SCAN": {"C_Q_MHz": 5.73, "η": 0.54}, "C_Q_MHz": {"r²SCAN": 5.44, "LAK": 5.08, "HSE06": 5.72}, "η": {"r²SCAN": 0.52, "LAK": 0.53, "HSE06": 0.48}}, {"nucleus": "¹¹⁵In of atom 24", "is": "a metal with a share of the trapped electrons", "neighbours": "O at 2.20, 2.21, 2.24, 2.40 and 2.54 Å; nearest metal Ga at 2.70 Å", "from_the_defect_Å": 1.65, "in_the_perfect_film": "O at 2.08, 2.13, 2.16, 2.18, 2.20 and 2.23 Å; nearest metal In at 3.21 Å", "moved_from_there_Å": 0.43, "s_electrons_gained_in_r²SCAN": 0.12, "in_the_perfect_film_in_r²SCAN": {"C_Q_MHz": -109, "η": 0.12}, "C_Q_MHz": {"r²SCAN": 287, "LAK": 291, "HSE06": 302}, "η": {"r²SCAN": 0.54, "LAK": 0.6, "HSE06": 0.59}}, {"nucleus": "⁷¹Ga of atom 47", "is": "a metal with a share of the trapped electrons", "neighbours": "O at 1.86, 1.88 and 2.01 Å; nearest metal In at 2.70 Å", "from_the_defect_Å": 1.6, "in_the_perfect_film": "O at 1.80, 1.84, 1.85 and 1.92 Å; nearest metal Ga at 2.88 Å", "moved_from_there_Å": 0.23, "s_electrons_gained_in_r²SCAN": 0.09, "in_the_perfect_film_in_r²SCAN": {"C_Q_MHz": -22.2, "η": 0.35}, "C_Q_MHz": {"r²SCAN": -21.3, "LAK": -23.4, "HSE06": -22.4}, "η": {"r²SCAN": 0.84, "LAK": 0.77, "HSE06": 0.82}}], "other_atoms_within_4_Å": {"columns": "the atom (and its neighbours), its distance from the defect in Å, C_Q in MHz in the perfect film in r²SCAN, the same here in r²SCAN, LAK and HSE06, and η here in r²SCAN", "rows": ["O 174 (InGa2, was In2Ga2) 2.29 -2.84 -3.38 3.22 -3.56 0.97", "O 125 (Ga3) 2.58 5.25 4.69 4.49 4.91 0.47", "Ga 54 (4 O) 2.72 -21.3 -27.1 -27.2 -28.2 0.80", "O 91 (Ga3) 2.74 5.41 6.10 5.72 6.30 0.63", "O 119 (In2Ga2) 2.82 -2.63 -2.50 -2.31 -2.46 0.58", "O 176 (In4) 2.85 1.39 1.72 1.58 1.79 0.79", "O 133 (In3Ga) 3.00 -2.75 -2.57 -2.47 -2.70 0.43", "O 113 (InGa2) 3.04 2.96 3.49 3.28 3.65 0.94", "Ga 52 (4 O) 3.05 11.6 10.0 10.2 10.2 0.47", "O 158 (In4) 3.06 1.78 1.51 1.37 1.63 0.49", "O 123 (In2Ga) 3.19 3.91 4.23 3.95 4.43 0.98", "In 22 (6 O) 3.23 183 185 184 195 0.94", "Ga 44 (6 O) 3.29 -13.9 -11.3 -11.6 -11.7 0.45", "O 118 (In2Ga2) 3.37 -1.81 2.47 2.31 2.63 0.81", "In 20 (6 O) 3.60 -251 -261 -258 -275 0.41", "O 168 (InGa2) 3.67 5.18 5.16 4.80 5.36 0.24", "Ga 65 (5 O) 3.79 -19.4 -14.0 -14.2 -14.8 0.67"]}, "run_times": ["r²SCAN ground state, with core levels and field gradients, in VASP, 2 runs (179 to 180 atoms): 802 to 832 s each on 16 vCPUs (AMD EPYC, Intel Xeon).", "LAK ground state, with core levels and field gradients, in VASP (179 atoms): 1,066 s on 16 vCPUs (AMD EPYC).", "HSE06 ground state, with core levels and field gradients, in VASP (179 atoms): 3,841 s on 16 vCPUs (AMD EPYC)."]}